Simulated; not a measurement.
{"material": "amorphous Sm₀.₉Ti₀.₁O₁.₅₅ on Si", "family": "amorphous insulators on silicon, germanium and other cubic channels", "design": {"channel": "Si", "host": "Sm", "guest": "Ti", "share": 0.1, "nitrogen": 0}, "what": "one cell of amorphous Sm₀.₉Ti₀.₁O₁.₅₅", "formula": "Sm34Ti4O59", "method": "Quenched from the melt with the learned potential PET-MAD, which also gave the vibrations, and relaxed with its cell in r²SCAN (our DFT code). The gap with vibrations is from one snapshot, so its difference from the gap at rest is noisy. A gap is at Γ. It passes over one filled level for every 20 anions, and up to as many empty ones that are spread over fewer than ten atoms. The optical permittivity is from r²SCAN in VASP.", "check_against_measurements": {"summary": "This method failed its check, against internal photoemission from one group on 12 channels and photoemission from seven groups on silicon. Between channels, a change in the insulator's conduction edge over the channel's valence edge was 0.68 eV off (root mean square), where 0.5 was allowed and predicting no change gives 0.70. A change of insulator was 0.69 eV off for electrons, against 0.64, and 0.87 for holes, against 0.92. Without silica, both were about twice as far off as predicting no change. Against internal photoemission, the conduction edges of insulators other than silica lay 0.5 eV too low on silicon, on average, and 0.5 eV too high on germanium. Barriers for holes were 0.7 eV too high on average, and Al₂O₃'s and HfO₂'s on silicon 0.9 to 2.3 eV too high. Nine of the alloy channels weren't compared, SiGe among them. The channel's gap, which the barrier for electrons subtracts, is unchecked, as are the density, the permittivity and the bonds.", "properties": {}}, "known_limit": "Where our DFT code holds a lanthanide's 4f shell in the core, it uses pslibrary's PAW files with an added f projector. That projector was set by agreement with VASP, so a repeat in VASP isn't wholly independent.", "caveats": ["The learned potential treated Sm as Y. DFT has Sm with its 4f shell in the core, so the edges leave out any 4f levels.", "By our own rule, a cell is partly crystallised if its cations' strongest Bragg peak is over half a perfect crystal's. Glassy ones have 0.15 to 0.4 of it, and some lie between.", "The hybrid's gaps of these glasses can miss those of real films by about 2 eV either way. Silica's is 9.9 eV against a measured 8.9 (Afanas'ev and Stesmans, 2000)."], "quench_ps": 13.8, "partly_crystallised": true, "density_g_cm3": 6.552, "optical_permittivity_zz": 3.836, "gap_ev": {"r2scan": 3.798, "hse06": 4.789, "dielectric_dependent_pbe0": 5.62, "dielectric_dependent_pbe0_with_vibrations": 5.472}, "cations": {"Sm": {"anions_around": 6.088, "median_bond_angstrom": 2.354}, "Ti": {"anions_around": 4.75, "median_bond_angstrom": 1.848}}, "largest_force_left_ev_angstrom": 0.018, "structure_from_learned_potential": {"lattice_angstrom": [[11.389, 0.0, 0.0], [0.0, 11.389, 0.0], [0.0, 0.0, 11.389]], "sites_fractional": [["O", 0.7086, 0.0637, 0.285], ["O", 0.8593, 0.38, 0.0077], ["O", 0.4124, 0.6438, 0.7897], ["O", 0.1542, 0.4425, 0.0778], ["Sm", 0.5738, 0.228, 0.4176], ["Ti", 0.3511, 0.0445, 0.0405], ["O", 0.0998, 0.6893, 0.0323], ["Sm", 0.6006, 0.4622, 0.5893], ["Sm", 0.6096, 0.7318, 0.7307], ["O", 0.4664, 0.9215, 0.468], ["O", 0.0866, 0.6317, 0.2762], ["Sm", 0.7575, 0.4835, 0.8649], ["O", 0.5802, 0.2675, 0.2221], ["O", 0.5742, 0.6294, 0.1562], ["O", 0.6742, 0.3518, 0.7522], ["Sm", 0.7361, 0.1955, 0.662], ["Ti", 0.3347, 0.522, 0.7137], ["O", 0.719, 0.0964, 0.0484], ["Sm", 0.0729, 0.6422, 0.8444], ["Sm", 0.9068, 0.3646, 0.4445], ["O", 0.5507, 0.1373, 0.7687], ["O", 0.8668, 0.8013, 0.3936], ["Sm", 0.7917, 0.736, 0.9894], ["O", 0.3761, 0.3891, 0.9587], ["Sm", 0.4963, 0.5652, 0.3352], ["Sm", 0.6677, 0.9189, 0.4416], ["Sm", 0.519, 0.2983, 0.8663], ["O", 0.1587, 0.7534, 0.4991], ["Sm", 0.1926, 0.3391, 0.929], ["O", 0.3545, 0.7146, 0.305], ["O", 0.0268, 0.026, 0.6932], ["Ti", 0.6046, 0.116, 0.1663], ["O", 0.2616, 0.9734, 0.1569], ["Sm", 0.0595, 0.8264, 0.3441], ["Sm", 0.7162, 0.4227, 0.1684], ["Sm", 0.1103, 0.879, 0.0128], ["Sm", 0.6154, 0.0058, 0.8943], ["O", 0.1677, 0.8046, 0.8291], ["Sm", 0.3802, 0.3046, 0.1485], ["O", 0.7245, 0.8373, 0.1406], ["O", 0.1977, 0.4949, 0.7988], ["Sm", 0.9804, 0.4958, 0.1316], ["Sm", 0.1289, 0.113, 0.2118], ["Sm", 0.4871, 0.5619, 0.9988], ["Sm", 0.749, 0.6892, 0.2756], ["O", 0.734, 0.8423, 0.6106], ["O", 0.1937, 0.2278, 0.6417], ["O", 0.3661, 0.7143, 0.0377], ["O", 0.9001, 0.6052, 0.8917], ["O", 0.0391, 0.2413, 0.8455], ["O", 0.9263, 0.8961, 0.9613], ["O", 0.6175, 0.4101, 0.9941], ["O", 0.4708, 0.3907, 0.4422], ["O", 0.2862, 0.213, 0.2974], ["O", 0.6406, 0.6345, 0.9015], ["Sm", 0.8732, 0.9208, 0.7714], ["Sm", 0.1365, 0.8753, 0.6498], ["O", 0.2649, 0.9919, 0.9214], ["O", 0.8168, 0.5932, 0.127], ["Sm", 0.37, 0.7571, 0.5027], ["O", 0.3205, 0.8832, 0.6495], ["O", 0.0259, 0.9219, 0.1865], ["O", 0.8866, 0.3833, 0.2558], ["O", 0.9262, 0.2424, 0.6061], ["Ti", 0.0515, 0.1871, 0.6914], ["O", 0.6359, 0.0837, 0.5409], ["O", 0.5092, 0.6353, 0.5531], ["O", 0.6817, 0.5177, 0.3422], ["O", 0.9771, 0.7635, 0.696], ["O", 0.7129, 0.3204, 0.5069], ["O", 0.5124, 0.8955, 0.7679], ["O", 0.9683, 0.1377, 0.1129], ["O", 0.7294, 0.5836, 0.6731], ["O", 0.1546, 0.9944, 0.3829], ["O", 0.247, 0.1891, 0.0577], ["O", 0.5939, 0.7702, 0.3446], ["Sm", 0.8477, 0.9842, 0.1533], ["Sm", 0.8845, 0.2013, 0.9607], ["O", 0.4392, 0.4027, 0.7082], ["O", 0.7985, 0.0943, 0.8142], ["O", 0.1095, 0.3727, 0.4246], ["Sm", 0.4589, 0.0283, 0.634], ["O", 0.9408, 0.5397, 0.5018], ["Sm", 0.3602, 0.8256, 0.8612], ["Sm", 0.3418, 0.0302, 0.3589], ["Sm", 0.1203, 0.5604, 0.4529], ["Sm", 0.2842, 0.3106, 0.4853], ["O", 0.4844, 0.1622, 0.0285], ["O", 0.28, 0.5314, 0.5625], ["O", 0.4859, 0.0222, 0.2234], ["O", 0.7194, 0.8498, 0.8537], ["Sm", 0.2426, 0.6167, 0.1544], ["O", 0.4721, 0.9268, 0.0068], ["O", 0.4039, 0.1556, 0.4957], ["Sm", 0.854, 0.6926, 0.5725], ["Sm", 0.4946, 0.8085, 0.1729], ["O", 0.3857, 0.4874, 0.1925]]}, "structure_after_r2scan": {"lattice_angstrom": [[11.802, -0.454, -0.014], [-0.454, 12.031, 0.082], [-0.014, 0.082, 11.169]], "sites_fractional": [["O", 0.706, 0.0474, 0.2941], ["O", 0.838, 0.3803, 0.0094], ["O", 0.4274, 0.6382, 0.7953], ["O", 0.1307, 0.5219, 0.9881], ["Sm", 0.561, 0.2184, 0.4209], ["Ti", 0.3807, 0.0343, 0.042], ["O", 0.1604, 0.7887, 0.137], ["Sm", 0.6188, 0.457, 0.572], ["Sm", 0.6142, 0.723, 0.7287], ["O", 0.4568, 0.9287, 0.4634], ["O", 0.0834, 0.5947, 0.263], ["Sm", 0.7558, 0.4865, 0.8649], ["O", 0.5946, 0.2468, 0.2218], ["O", 0.5707, 0.6157, 0.169], ["O", 0.676, 0.3496, 0.7473], ["Sm", 0.7326, 0.1917, 0.6665], ["Ti", 0.369, 0.5362, 0.6753], ["O", 0.7086, 0.0876, 0.052], ["Sm", 0.082, 0.6344, 0.8204], ["Sm", 0.9108, 0.3548, 0.4483], ["O", 0.5573, 0.1307, 0.778], ["O", 0.8933, 0.7728, 0.3774], ["Sm", 0.7989, 0.7341, 0.9946], ["O", 0.3669, 0.3852, 0.9431], ["Sm", 0.4711, 0.5516, 0.3433], ["Sm", 0.655, 0.9205, 0.4536], ["Sm", 0.5105, 0.2955, 0.8564], ["O", 0.1611, 0.7296, 0.4968], ["Sm", 0.186, 0.3691, 0.8863], ["O", 0.3548, 0.7049, 0.2992], ["O", 0.0471, 0.0307, 0.7063], ["Ti", 0.6147, 0.1029, 0.1796], ["O", 0.257, 0.0404, 0.1459], ["Sm", 0.0799, 0.8085, 0.3158], ["Sm", 0.7035, 0.4211, 0.1796], ["Sm", 0.122, 0.9191, 0.0159], ["Sm", 0.6286, 0.9896, 0.8868], ["O", 0.1676, 0.7902, 0.8702], ["Sm", 0.3576, 0.3029, 0.1368], ["O", 0.7159, 0.8268, 0.1469], ["O", 0.2186, 0.5202, 0.7393], ["Sm", 0.9675, 0.5009, 0.114], ["Sm", 0.1092, 0.1577, 0.2142], ["Sm", 0.4833, 0.5537, 0.9918], ["Sm", 0.7363, 0.6836, 0.29], ["O", 0.7552, 0.8383, 0.6025], ["O", 0.1839, 0.2543, 0.6721], ["O", 0.3886, 0.707, 0.0341], ["O", 0.9153, 0.6043, 0.9143], ["O", 0.0218, 0.2462, 0.8463], ["O", 0.9263, 0.8992, 0.9773], ["O", 0.6061, 0.4078, 0.992], ["O", 0.4751, 0.3747, 0.4355], ["O", 0.2819, 0.216, 0.309], ["O", 0.6505, 0.6287, 0.9044], ["Sm", 0.8818, 0.9201, 0.7652], ["Sm", 0.1393, 0.8846, 0.6183], ["O", 0.2939, 0.9929, 0.9144], ["O", 0.8103, 0.5911, 0.1387], ["Sm", 0.3689, 0.7588, 0.494], ["O", 0.3144, 0.8659, 0.6592], ["O", 0.0327, 0.9663, 0.2094], ["O", 0.8725, 0.389, 0.2571], ["O", 0.9257, 0.2192, 0.6032], ["Ti", 0.0457, 0.185, 0.6999], ["O", 0.6226, 0.0798, 0.549], ["O", 0.4876, 0.6254, 0.5715], ["O", 0.6666, 0.5207, 0.3747], ["O", 0.986, 0.7715, 0.6949], ["O", 0.713, 0.3091, 0.5012], ["O", 0.5219, 0.8832, 0.7537], ["O", 0.9382, 0.151, 0.1275], ["O", 0.7335, 0.587, 0.6684], ["O", 0.176, 0.9505, 0.4276], ["O", 0.1795, 0.2735, 0.0728], ["O", 0.582, 0.7625, 0.3683], ["Sm", 0.853, 0.9782, 0.1597], ["Sm", 0.867, 0.2083, 0.9652], ["O", 0.445, 0.4125, 0.6951], ["O", 0.8017, 0.0817, 0.8131], ["O", 0.1038, 0.3505, 0.4189], ["Sm", 0.447, 0.0231, 0.6445], ["O", 0.9534, 0.521, 0.5316], ["Sm", 0.362, 0.8133, 0.8632], ["Sm", 0.3303, 0.0358, 0.3521], ["Sm", 0.128, 0.5438, 0.45], ["Sm", 0.2833, 0.3094, 0.4932], ["O", 0.455, 0.1703, 0.0204], ["O", 0.3059, 0.5121, 0.5106], ["O", 0.4815, 0.0178, 0.2136], ["O", 0.7263, 0.8412, 0.8522], ["Sm", 0.241, 0.6249, 0.1408], ["O", 0.4802, 0.9212, 0.0088], ["O", 0.3894, 0.1508, 0.5098], ["Sm", 0.8726, 0.6864, 0.5637], ["Sm", 0.5062, 0.7953, 0.175], ["O", 0.3682, 0.4821, 0.1827]]}, "run_times": ["r²SCAN and HSE06 on the channel's crystal in our DFT code (8 atoms): 26 s on 16 vCPUs (Intel Xeon).", "melt, quench and vibrations of the glass with PET-MAD, 6 runs (97 atoms): 1,879 to 2,250 s each on 4 vCPUs (AMD EPYC).", "r²SCAN relaxation of the glass in our DFT code, 6 runs (97 atoms): 173 to 703 s each on 16 vCPUs (AMD EPYC, Intel Xeon).", "levels of the glass in our DFT code, once with HSE06 and twice with dielectric-dependent PBE0, 6 runs (97 atoms): 333 to 604 s each on 16 vCPUs (AMD EPYC, Intel Xeon).", "melt and quench of the insulator on the channel with PET-MAD, 10 runs (206 atoms): 610 to 1,361 s each on 16 vCPUs (AMD EPYC, Intel Xeon).", "r²SCAN relaxation of the stack in our DFT code, 10 runs (206 atoms): 108 to 356 s each on 16 vCPUs (AMD EPYC, Intel Xeon)."]}